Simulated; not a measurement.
{"material": "Na(110) on Si-ended CoSi(111) (FeSi structure)", "family": "metal films on silicides and a germanide", "design": {"metal": "Na(110)", "substrate": "CoSi(111):Si"}, "interface": "Na(110) on Si-ended CoSi(111) (FeSi structure)", "metal_structure": "bcc", "model": "A clean film on a clean face, at 0 K. It is strained to a common cell with at least six of its atoms to a layer, and never to a smaller one or a multiple of that, even where the two lattices match, so it usually meets the face at many different sites. The work of adhesion is the work to part them, or twice the metal's surface energy if that is less. The contact angle follows from it by the Young–Dupré equation.", "method": "r²SCAN+rVV10 with PAW at 450 eV, in the DFT code. The learned potential PET-MAD searched for the face's reconstruction and the film's placing, and DFT relaxed the lowest that it found, with the ceramic's lower half held and the film's outer layers rigid. There is no dipole correction. Each material's crystal and surface energy, and an insulator's band edges, were calculated once beforehand, and aren't among this design's timed runs.", "check_against_measurements": {"summary": "No measurement of wetting was found for these crystals, so the values are unchecked. On insulating oxides and halides, the same method's changes were 0.73 J/m² off, against 0.84 for predicting none.", "properties": {}}, "known_limit": "The work to part is the strained film's, while the metal's surface energy is the unstrained one. The contact angle, the cap on the work of adhesion and any interface energy therefore mix the two, and may be biased where the strain changes the film's area by over 5%, as it does in this cell. The size of that bias wasn't calculated.", "warnings": ["This face's ending names its highest atoms, or an ionic crystal's highest cation, which needn't make up its whole outer plane."], "caution": "Some of these results are doubtful; see the notes after them.", "work_of_adhesion_J_per_m2": 0.53, "work_to_part_J_per_m2": 1.59, "work_to_part_before_sides_relax_J_per_m2": 1.74, "work_to_part_by_PET_MAD_J_per_m2": 1.36, "contact_angle_degrees": 0, "metal_surface_energy_J_per_m2": 0.26, "ceramic_surface_energy_mean_of_both_faces_J_per_m2": 2.83, "first_layer_above_highest_ceramic_atom_angstrom": 1.47, "first_layer_to_nearest_ceramic_atom": {"Na–Co": {"least_angstrom": 2.75, "mean_angstrom": 2.92}, "Na–Si": {"least_angstrom": 2.84, "mean_angstrom": 3.0}}, "in_the_top_angstrom_of_a_cell_of_the_bare_face": "1 Si and 3 Co", "area_angstrom2": 132.7, "film_principal_strains": [0.0395, 0.0185], "angle_as_laid_between_film_shortest_in_plane_bond_and_face_shortest_repeat_degrees": 25.3, "k_mesh": [4, 1, 1], "crystals": ["CoSi is indexed in P213, with a = 4.376 Å, as DFT relaxed it. It started from the Crystallography Open Database's entry 1010036, which PET-MAD relaxed first."], "structure_relaxed_by_PET_MAD": {"cell_angstrom": [[6.188, 0.0, 0.0], [0.0, 21.436, 0.0], [0.0, 0.0, 31.192]], "elements": ["Co", "Co", "Co", "Co", "Si", "Si", "Si", "Si", "Si", "Si", "Si", "Si", "Si", "Si", "Si", "Si", "Co", "Co", "Co", "Co", "Co", "Co", "Co", "Co", "Co", "Co", "Co", "Co", "Si", "Si", "Si", "Si", "Co", "Co", "Co", "Co", "Si", "Si", "Si", "Si", "Si", "Si", "Si", "Si", "Si", "Si", "Si", "Si", "Co", "Co", "Co", "Co", "Co", "Co", "Co", "Co", "Co", "Co", "Co", "Co", "Si", "Si", "Si", "Si", "Co", "Co", "Co", "Co", "Si", "Si", "Si", "Si", "Si", "Si", "Si", "Si", "Si", "Si", "Si", "Si", "Co", "Co", "Co", "Co", "Co", "Co", "Co", "Co", "Co", "Co", "Co", "Co", "Si", "Si", "Si", "Si", "Co", "Co", "Co", "Co", "Si", "Si", "Si", "Si", "Si", "Si", "Si", "Si", "Si", "Si", "Si", "Si", "Co", "Co", "Co", "Co", "Co", "Co", "Co", "Co", "Co", "Co", "Co", "Co", "Si", "Si", "Si", "Si", "Na", "Na", "Na", "Na", "Na", "Na", "Na", "Na", "Na", "Na", "Na", "Na", "Na", "Na", "Na", "Na", "Na", "Na", "Na", "Na", "Na", "Na", "Na", "Na", "Na", "Na", "Na", "Na", "Na", "Na", "Na", "Na", "Na", "Na", "Na", "Na", "Na", "Na", "Na", "Na"], "positions_angstrom": [[6.187, 14.29, 5.5], [3.093, 19.649, 5.5], [6.187, 3.572, 5.5], [3.093, 8.931, 5.5], [3.705, 10.983, 5.999], [0.61, 16.342, 5.999], [3.705, 0.265, 5.999], [0.61, 5.624, 5.999], [4.104, 13.793, 5.998], [1.01, 19.152, 5.998], [4.104, 3.075, 5.998], [1.01, 8.434, 5.998], [1.471, 12.734, 5.998], [4.565, 18.093, 5.998], [1.471, 2.016, 5.998], [4.565, 7.375, 5.998], [5.493, 12.11, 6.777], [2.399, 17.47, 6.777], [5.493, 1.392, 6.777], [2.399, 6.751, 6.777], [2.234, 14.778, 6.777], [5.328, 20.137, 6.777], [2.234, 4.06, 6.777], [5.328, 9.419, 6.777], [4.648, 15.982, 6.778], [1.554, 21.34, 6.778], [4.648, 5.263, 6.778], [1.554, 10.622, 6.778], [6.188, 14.29, 7.635], [3.094, 19.649, 7.635], [6.188, 3.572, 7.635], [3.093, 8.931, 7.635], [3.094, 12.504, 7.872], [6.188, 17.863, 7.872], [3.094, 1.786, 7.872], [6.188, 7.145, 7.872], [3.674, 14.635, 8.521], [0.58, 19.994, 8.521], [3.674, 3.917, 8.521], [0.58, 9.276, 8.521], [0.957, 11.942, 8.521], [4.052, 17.3, 8.521], [0.957, 1.223, 8.521], [4.052, 6.582, 8.521], [4.649, 10.935, 8.521], [1.555, 16.294, 8.521], [4.649, 0.217, 8.521], [1.555, 5.576, 8.521], [5.541, 15.706, 9.318], [2.447, 21.065, 9.318], [5.541, 4.988, 9.318], [2.446, 10.347, 9.318], [5.286, 13.022, 9.318], [2.192, 18.381, 9.318], [5.286, 2.304, 9.318], [2.192, 7.663, 9.318], [1.549, 14.144, 9.318], [4.643, 19.503, 9.318], [1.549, 3.426, 9.318], [4.643, 8.785, 9.318], [3.094, 12.505, 10.128], [0.0, 17.864, 10.128], [3.094, 1.786, 10.128], [0.0, 7.146, 10.128], [0.0, 10.718, 10.363], [3.094, 16.077, 10.363], [0.0, 0.0, 10.363], [3.094, 5.359, 10.363], [0.576, 12.827, 11.091], [3.669, 18.188, 11.096], [0.569, 2.11, 11.09], [3.668, 7.468, 11.085], [0.983, 15.519, 11.098], [4.076, 20.877, 11.095], [0.975, 4.8, 11.086], [4.073, 10.161, 11.091], [4.636, 14.524, 11.095], [1.542, 19.883, 11.096], [4.631, 3.804, 11.088], [1.54, 9.166, 11.088], [2.43, 13.889, 11.84], [5.525, 19.251, 11.842], [2.424, 3.177, 11.828], [5.519, 8.533, 11.831], [2.224, 11.232, 11.84], [5.32, 16.592, 11.842], [2.225, 0.517, 11.835], [5.313, 5.874, 11.826], [4.631, 12.381, 11.839], [1.538, 17.744, 11.844], [4.625, 1.67, 11.84], [1.534, 7.022, 11.822], [-0.013, 10.718, 12.641], [3.101, 16.077, 12.654], [0.007, -0.002, 12.645], [3.087, 5.349, 12.631], [0.006, 14.284, 12.848], [3.098, 19.655, 12.85], [-0.011, 3.574, 12.832], [3.097, 8.928, 12.831], [3.65, 11.04, 13.748], [0.572, 16.412, 13.724], [3.669, 0.35, 13.709], [0.56, 5.69, 13.702], [4.074, 13.709, 13.711], [0.984, 19.08, 13.744], [4.06, 3.002, 13.764], [0.968, 8.358, 13.674], [1.558, 12.723, 13.719], [4.661, 18.1, 13.725], [1.551, 2.027, 13.677], [4.631, 7.38, 13.719], [5.563, 12.128, 14.292], [2.488, 17.511, 14.283], [5.592, 1.444, 14.259], [2.457, 6.77, 14.256], [2.177, 14.816, 14.281], [5.272, 20.196, 14.281], [2.148, 4.109, 14.258], [5.259, 9.453, 14.27], [4.652, 15.888, 14.29], [1.556, 21.28, 14.287], [4.632, 5.196, 14.244], [1.531, 10.506, 14.256], [0.033, 14.253, 15.172], [3.126, 19.7, 15.179], [-0.057, 3.659, 15.168], [3.037, 8.854, 15.158], [4.496, 22.12, 16.66], [7.792, 23.286, 16.622], [3.268, 26.612, 16.691], [6.38, 28.765, 16.346], [4.584, 32.083, 16.818], [7.478, 33.215, 16.666], [3.719, 35.477, 16.676], [7.449, 37.863, 16.709], [4.352, 38.942, 16.703], [6.833, 19.85, 16.746], [3.452, 20.012, 19.436], [6.604, 22.177, 19.905], [3.528, 24.316, 19.808], [6.581, 26.426, 19.496], [3.498, 28.878, 19.595], [6.634, 30.918, 19.788], [3.432, 33.146, 19.954], [6.507, 35.246, 19.419], [3.457, 37.301, 19.928], [6.551, 39.405, 19.944], [3.464, 22.272, 22.715], [6.558, 24.416, 22.715], [3.464, 26.559, 22.715], [6.558, 28.703, 22.715], [3.464, 30.846, 22.715], [6.558, 32.99, 22.715], [3.464, 35.134, 22.715], [6.558, 37.277, 22.715], [3.464, 39.421, 22.715], [6.558, 20.128, 22.715], [3.464, 20.128, 25.692], [6.558, 22.272, 25.692], [3.464, 24.416, 25.692], [6.558, 26.559, 25.692], [3.464, 28.703, 25.692], [6.558, 30.846, 25.692], [3.464, 32.99, 25.692], [6.558, 35.134, 25.692], [3.464, 37.277, 25.692], [6.558, 39.421, 25.692]]}, "structure_relaxed_by_DFT": {"cell_angstrom": [[6.188, 0.0, 0.0], [0.0, 21.436, 0.0], [0.0, 0.0, 31.192]], "elements": ["Co", "Co", "Co", "Co", "Si", "Si", "Si", "Si", "Si", "Si", "Si", "Si", "Si", "Si", "Si", "Si", "Co", "Co", "Co", "Co", "Co", "Co", "Co", "Co", "Co", "Co", "Co", "Co", "Si", "Si", "Si", "Si", "Co", "Co", "Co", "Co", "Si", "Si", "Si", "Si", "Si", "Si", "Si", "Si", "Si", "Si", "Si", "Si", "Co", "Co", "Co", "Co", "Co", "Co", "Co", "Co", "Co", "Co", "Co", "Co", "Si", "Si", "Si", "Si", "Co", "Co", "Co", "Co", "Si", "Si", "Si", "Si", "Si", "Si", "Si", "Si", "Si", "Si", "Si", "Si", "Co", "Co", "Co", "Co", "Co", "Co", "Co", "Co", "Co", "Co", "Co", "Co", "Si", "Si", "Si", "Si", "Co", "Co", "Co", "Co", "Si", "Si", "Si", "Si", "Si", "Si", "Si", "Si", "Si", "Si", "Si", "Si", "Co", "Co", "Co", "Co", "Co", "Co", "Co", "Co", "Co", "Co", "Co", "Co", "Si", "Si", "Si", "Si", "Na", "Na", "Na", "Na", "Na", "Na", "Na", "Na", "Na", "Na", "Na", "Na", "Na", "Na", "Na", "Na", "Na", "Na", "Na", "Na", "Na", "Na", "Na", "Na", "Na", "Na", "Na", "Na", "Na", "Na", "Na", "Na", "Na", "Na", "Na", "Na", "Na", "Na", "Na", "Na"], "positions_angstrom": [[6.187, 14.29, 5.5], [3.093, 19.649, 5.5], [6.187, 3.572, 5.5], [3.093, 8.931, 5.5], [3.705, 10.983, 5.999], [0.61, 16.342, 5.999], [3.705, 0.265, 5.999], [0.61, 5.624, 5.999], [4.104, 13.793, 5.998], [1.01, 19.152, 5.998], [4.104, 3.075, 5.998], [1.01, 8.434, 5.998], [1.471, 12.734, 5.998], [4.565, 18.093, 5.998], [1.471, 2.016, 5.998], [4.565, 7.375, 5.998], [5.493, 12.11, 6.777], [2.399, 17.47, 6.777], [5.493, 1.392, 6.777], [2.399, 6.751, 6.777], [2.234, 14.778, 6.777], [5.328, 20.137, 6.777], [2.234, 4.06, 6.777], [5.328, 9.419, 6.777], [4.648, 15.982, 6.778], [1.554, 21.34, 6.778], [4.648, 5.263, 6.778], [1.554, 10.622, 6.778], [6.188, 14.29, 7.635], [3.094, 19.649, 7.635], [6.188, 3.572, 7.635], [3.093, 8.931, 7.635], [3.094, 12.504, 7.872], [6.188, 17.863, 7.872], [3.094, 1.786, 7.872], [6.188, 7.145, 7.872], [3.674, 14.635, 8.521], [0.58, 19.994, 8.521], [3.674, 3.917, 8.521], [0.58, 9.276, 8.521], [0.957, 11.942, 8.521], [4.052, 17.3, 8.521], [0.957, 1.223, 8.521], [4.052, 6.582, 8.521], [4.649, 10.935, 8.521], [1.555, 16.294, 8.521], [4.649, 0.217, 8.521], [1.555, 5.576, 8.521], [5.541, 15.706, 9.318], [2.447, 21.065, 9.318], [5.541, 4.988, 9.318], [2.446, 10.347, 9.318], [5.286, 13.022, 9.318], [2.192, 18.381, 9.318], [5.286, 2.304, 9.318], [2.192, 7.663, 9.318], [1.549, 14.144, 9.318], [4.643, 19.503, 9.318], [1.549, 3.426, 9.318], [4.643, 8.785, 9.318], [3.094, 12.505, 10.128], [0.0, 17.864, 10.128], [3.094, 1.786, 10.128], [0.0, 7.146, 10.128], [0.0, 10.718, 10.363], [3.094, 16.077, 10.363], [0.0, 0.0, 10.363], [3.094, 5.359, 10.363], [0.582, 12.822, 11.086], [3.675, 18.181, 11.09], [0.574, 2.104, 11.086], [3.674, 7.463, 11.081], [0.985, 15.527, 11.09], [4.079, 20.886, 11.087], [0.977, 4.807, 11.08], [4.074, 10.17, 11.086], [4.63, 14.522, 11.088], [1.535, 19.881, 11.088], [4.623, 3.803, 11.085], [1.534, 9.166, 11.084], [2.427, 13.89, 11.845], [5.521, 19.251, 11.847], [2.417, 3.177, 11.834], [5.513, 8.533, 11.838], [2.228, 11.228, 11.849], [5.324, 16.588, 11.849], [2.23, 0.513, 11.843], [5.318, 5.868, 11.834], [4.633, 12.388, 11.845], [1.54, 17.75, 11.85], [4.628, 1.677, 11.851], [1.539, 7.029, 11.831], [-0.012, 10.72, 12.622], [3.101, 16.078, 12.635], [0.008, -0.005, 12.627], [3.086, 5.349, 12.612], [0.009, 14.286, 12.848], [3.097, 19.653, 12.849], [-0.013, 3.571, 12.846], [3.099, 8.931, 12.845], [3.65, 11.029, 13.765], [0.572, 16.4, 13.732], [3.669, 0.338, 13.718], [0.556, 5.683, 13.711], [4.087, 13.713, 13.715], [0.993, 19.085, 13.746], [4.068, 3.001, 13.779], [0.98, 8.357, 13.685], [1.555, 12.732, 13.725], [4.653, 18.105, 13.728], [1.548, 2.037, 13.692], [4.628, 7.39, 13.729], [5.562, 12.115, 14.283], [2.48, 17.497, 14.275], [5.586, 1.428, 14.254], [2.452, 6.752, 14.257], [2.196, 14.818, 14.272], [5.286, 20.195, 14.274], [2.166, 4.112, 14.252], [5.283, 9.455, 14.263], [4.644, 15.901, 14.28], [1.548, 21.29, 14.278], [4.623, 5.211, 14.239], [1.524, 10.522, 14.249], [0.041, 14.247, 15.179], [3.127, 19.692, 15.181], [-0.059, 3.666, 15.196], [3.04, 8.847, 15.186], [4.457, 22.088, 16.654], [7.741, 23.26, 16.639], [3.288, 26.564, 16.699], [6.358, 28.758, 16.342], [4.605, 32.082, 16.802], [7.491, 33.242, 16.671], [3.749, 35.498, 16.681], [7.454, 37.83, 16.713], [4.342, 38.959, 16.705], [6.86, 19.857, 16.753], [3.44, 20.02, 19.432], [6.588, 22.172, 19.872], [3.536, 24.298, 19.757], [6.573, 26.387, 19.352], [3.508, 28.918, 19.46], [6.635, 30.926, 19.732], [3.437, 33.157, 19.906], [6.504, 35.27, 19.428], [3.425, 37.311, 19.887], [6.52, 39.407, 19.896], [3.463, 22.276, 22.737], [6.558, 24.419, 22.737], [3.463, 26.563, 22.737], [6.558, 28.707, 22.737], [3.463, 30.85, 22.737], [6.558, 32.994, 22.737], [3.463, 35.138, 22.737], [6.558, 37.281, 22.737], [3.463, 39.425, 22.737], [6.558, 20.132, 22.737], [3.463, 20.132, 25.714], [6.558, 22.276, 25.714], [3.463, 24.419, 25.714], [6.558, 26.563, 25.714], [3.463, 28.707, 25.714], [6.558, 30.85, 25.714], [3.463, 32.994, 25.714], [6.558, 35.138, 25.714], [3.463, 37.281, 25.714], [6.558, 39.425, 25.714]]}, "work_of_adhesion_is_capped": "The calculated work to part is larger than the metal's own work of cohesion, so the work of adhesion is the latter. The work to part is the interface's, and a margin of under about 0.1 J/m² doesn't settle which would break first.", "notes_on_the_results": {"warnings": ["The first layer's atoms have moved sideways against one another by 0.8 Å in rms, so that layer has turned or rearranged under the rest of the film, and the results are for that structure. In PET-MAD this placing takes 1.36 J/m² to part, against a median of 1.35 for all 16."]}, "run_times": ["search of a film's placings with PET-MAD (168 atoms): 137 s on 16 vCPUs (AMD EPYC).", "r²SCAN+rVV10 relaxation of a slab, 5 runs (40 to 168 atoms): 25 to 242 s each on 16 vCPUs (AMD EPYC)."]}